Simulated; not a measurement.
{"formula": "Ti2I3Cl", "space_group": "Pmn2_1", "property": "magnetic ground state among collinear orders", "method": {"name": "r²SCAN+U+rVV10 (U = 1.4 eV on Ti)", "program": "dft", "known_error": "On oxides and halides with a U in our tests, it told rightly whether a magnet has a net moment or is an antiferromagnet in 158 of 184, missed measured ordered moments by 0.3 μB on average, and gave an order to 10 of 11 that really have none. Its competing phases and elements may have used any of our builds. Put on one zero, their energies agreed within 0.13 meV per atom in nine of ten, but about one magnetic run in fifty ended in another state."}, "notes": ["The moments are spins alone, and a site's is that within a sphere whose radius is about 0.4 of its atom's shortest bond.", "A label such as Ti1 counts that element's sites, in the structure's order.", "The values with spin–orbit coupling rest on a further run, with no atom moved and the spins started along c. All the others leave it out.", "In our tests on five chlorides and bromides, the gap in r²SCAN with a U was up to 1.5 eV too narrow."], "caution": "Some of these results are doubtful; see the notes after them.", "values": {"magnetic_order": "antiferromagnetic", "kind_of_order_is_decided_in_this_method": true, "net_moment_μB_per_formula_unit": 0.0, "site_moments_μB": {"Ti1": [1.56, -1.56], "Ti2": [1.59, -1.59]}, "with_spin_orbit": {"sizes_of_spin_moments_μB": {"Ti": 1.57}}, "without_it_on_the_same_k_points": {"sizes_of_spin_moments_μB": {"Ti": 1.57}}, "list_of_orders": [{"order": "the ground state's order (spins opposed in half of the Ti1–Ti2 pairs at 3.89 Å, all of the Ti1–Ti1 pairs at 6.90 Å and all of the Ti1–Ti2 pairs at 7.22 Å)", "energy_meV_per_magnetic_atom": -26}, {"order": "spins opposed in half of the Ti1–Ti2 pairs at 3.89 Å, all of the Ti1–Ti1 pairs at 6.90 Å and half of the Ti1–Ti2 pairs at 7.22 Å", "energy_meV_per_magnetic_atom": -26}, {"order": "spins opposed in half of the Ti1–Ti2 pairs at 3.89 Å, all of the Ti1–Ti1 pairs at 6.90 Å and none of the Ti1–Ti2 pairs at 7.22 Å", "energy_meV_per_magnetic_atom": -26}, {"order": "spins opposed in all of the Ti1–Ti2 pairs at 3.89 Å, none of the Ti1–Ti1 pairs at 6.90 Å and all of the Ti1–Ti2 pairs at 7.22 Å", "energy_meV_per_magnetic_atom": 0}]}, "structure": {"cell": {"a": 4.082, "b": 7.043, "c": 13.564}, "sites": [["Ti", "2a", 0, -0.079, 0], ["Ti", "2a", 0, 0.5972, 0.4979], ["I", "2a", 0, 0.2535, 0.3755], ["I", "2a", 0, 0.5803, 0.1233], ["I", "2a", 0, 0.9233, 0.6294], ["Cl", "2a", 0, 0.2433, 0.9081]], "relaxed_in": "r²SCAN+U+rVV10 (U = 1.4 eV on Ti)", "starting_structure": "a calculated one from the Open Quantum Materials Database"}, "ground_state": {"method": "r²SCAN+U+rVV10", "program": "dft", "energy_above_hull_meV_per_atom": 27}, "notes_on_the_results": {"notes": ["By their coarse meshes of k-points, the list's energies can be several meV off.", "The crystal's relaxation moved far from the starting structure.", "Spins are opposed in half of the Ti1–Ti2 pairs at 3.96 Å and in all of the Ti1–Ti1 pairs at 4.08 Å. The spins form (110) layers 1.1 to 2.4 Å apart, two up and two down.", "This is the lowest state found from 19 collinear starts. The list's distances and energies, per Ti, are from rougher runs with fewer k-points, on the structure relaxed from parallel spins. With the two compared states relaxed and with the full k-points, this state lies 37 meV per Ti below the state that parallel spins led to. Some spins of a parallel start turned over by themselves, so there is no relaxed parallel state to compare with. The list leaves out further states, from −24 up.", "In its magnetic order, a distortion shifts atoms by up to 0.02 Å, which is averaged out in the structure that is given.", "The electrons with a U may settle in several states, and this is the lowest that a search found in this cell. A run that starts from free atoms' orbitals, with high parallel spins, ends instead in another insulating state. That lies 65 meV per atom above the lowest state that a search of the orbitals finds, with both on a starting guess that a learned potential had relaxed and DFT hadn't."]}}